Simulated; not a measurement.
{"property": "adsorption energy", "adsorbate": "Ti(OiPr)4", "adsorbate_name": "tetraisopropoxotitanium", "adsorbate_formula": "C12H28O4Ti", "surface": "a free sheet of graphene", "series": ["Adsorption of compounds of Ti on a free sheet of graphene, changing the ligands", "Adsorption of Ti(OiPr)4 on layered materials, changing the material"], "definition": "The energy of the slab with one adsorbate, less those of the relaxed clean slab and the free adsorbate, so that a negative one means binding. It has no zero-point, thermal or spin–orbit term.", "method": "Plane-wave PAW DFT, with a dipole correction and Gaussian smearing of 0.2 eV, extrapolated to none. r²SCAN+rVV10 relaxed the slabs at a cutoff of 570 eV with a shifted 2×2 mesh, and their energies are single points with a shifted 3×3 mesh. rev-vdW-DF2 and RPBE-D3 are self-consistent single points on those structures, at 510 eV. D3 is the dftd3 library's, with zero damping for RPBE. The free adsorbate is in a box, at Γ with 0.01 eV of smearing, relaxed from a conformer that the learned potential OrbMol chose. The DFT code's cutoffs are the middle of a smooth edge, and its single points have its search for lower electronic states. The slab's runs have no spin, and that with the adsorbate was tested for a magnetic state.", "slab": "The sheet has the bulk crystal's lattice, and one atom is held so that it can't drift. Its pattern was then repeated in a wider cell. Its cell has 56 C, and one adsorbate on one side, which is 0.68 per nm².", "search": "The learned potential PET-MAD with D3 and another learned potential proposed poses from 240 starts and 48 further moves. DFT took a few steps in 10 trials, and went on to relax 4. The search was for the whole molecule, and didn't look for its reactions, whose products may lie much lower. Starts were put in contact, so a barrier may lie between the gas and a structure here.", "known_errors": "Against 9 measured energies of hydrocarbons, N₂ and CO on graphite or graphene, r²SCAN+rVV10 passed our check. It missed them by 0.01 eV on average (3% of their mean), and changes between like cases by 0.02 eV (7%). The other methods' errors in the energies were 6% in rev-vdW-DF2 and 6% in RPBE-D3. None of those adsorbates had Ti, so this case counts as unchecked. In 76 adsorptions of molecules on silicon and, less often, its oxide and nitride, mostly weak ones, the mean differences from our values corrected to CCSD(T) were 8% (0.05 eV) for r²SCAN+rVV10, 10% for rev-vdW-DF2, 12% for ωB97M-V, 15% for RPBE-D3 and 17% for HSE06-D3. In 70 random cases, two searches that were at least as thorough as this one differed by over 0.05 eV in five (by up to 1.2 eV, or about 50%), and in a sixth only one of them found a minimum with the molecule whole. So a lower structure is missed in a few per cent or more. In 25 cases, 1.3 to 2 times the area moved the energy by 0.02 eV on average (1%), and 0.19 at most. In 27 cases on nine crystalline faces, a slab half as thick again moved it by 0.01 eV on average (1%) and 0.08 at most, but on rutile TiO₂(110) the thickness moved it by up to 0.3 eV (12%).", "adsorption_energy_eV": {"r²SCAN+rVV10": -0.91, "rev-vdW-DF2": -0.87, "RPBE-D3": -0.89}, "agreement": "The 3 functionals agree on the sign. They span 0.04 eV, or 4% of r²SCAN+rVV10's value.", "log10_of_the_desorption_rate_per_s": {"about": "Only an estimate, which takes the binding energy for the barrier. Its prefactor of 1e16 per second is assumed, and could be off by two or three powers of ten. Each 0.1 eV of error in the energy is about another, and r²SCAN+rVV10 mostly binds too strongly, so the true rate is probably higher, and may lie outside the range. A reaction may come first.", "150 °C": {"r²SCAN+rVV10": 5, "range_over_the_functionals": [5, 6]}, "300 °C": {"r²SCAN+rVV10": 8, "range_over_the_functionals": [8, 8]}}, "in_r²SCAN+rVV10": {"geometry": {"about": "A bond here is a distance within 0.4 Å of the sum of two covalent radii, or 0.3 Å with H.", "binding": "No atom of it is within bonding distance of the surface, and it has no ordinary hydrogen bond.", "pair_that_comes_nearest_to_a_bond_ang": {"adsorbate Ti to surface C": 3.74}, "height_of_its_lowest_O_over_the_outermost_C_ang": 3.11, "its_most_changed_bonds_free_and_adsorbed_ang": {"Ti–O": [[1.806, 1.782], [1.801, 1.813], [1.796, 1.805], [1.814, 1.809]]}, "largest_move_in_the_slab_but_for_H_ang": {"C": 0.07}, "shortest_distance_to_its_periodic_images_ang": 3.79}, "parts_of_the_energy_eV": {"straining_the_slab": 0.0, "straining_the_adsorbate": 0.05, "between_its_periodic_images_without_the_slab": -0.01, "joining_the_two_in_those_shapes": -0.95}, "rVV10's_term_within_the_whole_eV": -0.66, "bader_charges_e": {"net_on_the_adsorbate's_atoms": -0.01}, "dipole_of_the_free_adsorbate_debye": 1.78, "work_function_clean_and_covered_eV": [4.27, 3.75], "structure": {"about": "In Å, from the slab's nearest atom, with z along the outward normal.", "cell_ang": [[12.989, 0.0, 0.0], [-6.495, 11.249, 0.0], [0.0, 0.0, 24.0]], "adsorbate": ["Ti 2.02 -1.67 3.74", "C -1.82 -1.17 3.66", "C -0.69 -0.19 3.40", "C -0.49 0.79 4.54", "O 0.50 -0.90 3.14", "H -1.91 -1.88 2.84", "H -1.63 -1.73 4.58", "H -2.78 -0.64 3.77", "H -0.93 0.38 2.49", "H -0.23 0.25 5.45", "H 0.32 1.48 4.30", "H -1.40 1.36 4.72", "C 2.24 -5.32 4.57", "C 1.58 -4.65 3.37", "C 0.07 -4.54 3.54", "O 2.15 -3.38 3.16", "H 3.32 -5.37 4.43", "H 2.03 -4.75 5.48", "H 1.85 -6.33 4.71", "H 1.79 -5.25 2.48", "H -0.36 -3.99 2.70", "H -0.39 -5.52 3.58", "H -0.17 -4.00 4.46", "C 3.13 -2.28 7.50", "C 1.89 -1.62 6.92", "C 0.61 -2.31 7.36", "O 1.97 -1.62 5.52", "H 3.11 -2.24 8.60", "H 3.18 -3.32 7.19", "H 4.03 -1.77 7.16", "H 1.86 -0.57 7.24", "H 0.63 -3.36 7.06", "H -0.26 -1.84 6.91", "H 0.50 -2.26 8.45", "C 5.19 0.05 4.60", "C 4.33 0.32 3.38", "C 3.52 1.60 3.51", "O 3.48 -0.78 3.14", "H 5.91 0.86 4.75", "H 5.74 -0.88 4.49", "H 4.56 -0.02 5.49", "H 4.98 0.40 2.50", "H 4.17 2.47 3.58", "H 2.86 1.72 2.65", "H 2.90 1.55 4.42"], "nearest_atoms_of_the_slab": ["C 0.00 0.00 0.00", "C -0.46 1.34 0.01", "C 1.39 -4.02 0.01", "C 4.64 1.61 0.00", "C 0.47 -5.09 0.01", "C 3.71 0.53 -0.01", "C 2.78 -4.28 0.02", "C 6.03 1.34 0.02", "C 0.93 -6.43 0.02", "C 1.86 2.14 0.01", "C -0.93 -4.82 0.02", "C 2.32 0.80 -0.01", "C -0.93 -1.07 0.01", "C 3.25 -5.62 0.03", "C 2.32 -6.70 0.03", "C 4.17 -0.80 0.00", "C -1.86 1.61 0.03", "C -1.39 -3.48 0.03", "C 6.49 0.00 0.03", "C 5.57 -1.07 0.02", "C 2.78 3.21 0.02", "C -2.32 -0.80 0.03", "C -2.78 0.54 0.04", "C -3.25 -1.87 0.05", "C -0.46 -2.41 0.02", "C 4.18 2.95 0.02", "C -2.78 -3.21 0.04", "C 0.93 -2.68 0.01"]}}, "orbital_levels_from_the_vacuum_eV": {"about": "An empty level within 1.2 eV of the vacuum is left out.", "r²SCAN+rVV10": {"free_adsorbate": {"highest_filled": -6.15, "lowest_empty": -1.46}}}, "runs_below": "They are those on the slab with its adsorbate, and any that ran out of memory. The references' had like inputs, and are left out with their warnings. The first steps were stopped after six on purpose, which the DFT code can call a failure.", "run_times": ["relaxations with a learned potential, and not DFT (101 atoms): 52 s on one shared H100.", "search for poses with the learned potential PET-MAD-S 1.6.0 and D3 (101 atoms): 1,828 s on 16 vCPUs (Intel Xeon).", "r²SCAN+rVV10 first steps from several poses in the DFT code, 3 runs (101 atoms): 140 to 1,203 s each on 8 vCPUs (AMD EPYC, Intel Xeon).", "r²SCAN+rVV10 relaxation, 4 runs (101 atoms): 136 to 472 s each on 8 vCPUs (AMD EPYC, Intel Xeon).", "r²SCAN+rVV10 single point (101 atoms): 531 s on 16 vCPUs (Intel Xeon).", "r²SCAN+rVV10 single point, 2 runs (101 atoms): 170 to 341 s each on 8 vCPUs (AMD EPYC, Intel Xeon).", "rev-vdW-DF2 and RPBE single points (101 atoms): 107 s on 8 vCPUs (AMD EPYC)."]}